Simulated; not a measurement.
{"formula": "Rb2SiH2F4", "space_group": "C2/m", "property": "Bader charges", "method": {"name": "r²SCAN, with Bader's analysis of the density", "program": "our DFT code", "known_error": "In our tests on over 100 crystals, our DFT code's and VASP's mean charges of an element differed by 0.01 e in the median, and by about 0.3 e at most, in perchlorates, where our DFT code's match a calculation with all the electrons."}, "notes": ["A Bader charge is not an oxidation state: in a salt it's usually smaller, and in an alloy it also counts how the atoms share the space.", "Our own script averages the atoms' charges, and gives any maximum of the density on a bond between two like atoms of a non-metal or metalloid to those atoms.", "The remaining notes are on the crystal's structure and ground state.", "The gap in r²SCAN is typically 20 to 30% too narrow, by our tests."], "structure": {"cell": {"a": 9.933, "b": 5.711, "c": 4.707, "beta": 92.63}, "sites": [["Rb", "4i", 0.3418, 0, 0.2929], ["Si", "2a", 0, 0, 0], ["H", "4i", 0.1156, 0, 0.7993], ["F", "8j", 0.0828, 0.2187, 0.2024]], "relaxed_in": "r²SCAN", "starting_structure": "a calculated one from the Alexandria database"}, "values": {"mean_charges_e": {"Rb": 0.91, "Si": 3.22, "H": -0.73, "F": -0.89}, "mean_basin_volumes_Å3": {"Rb": 24.7, "Si": 2.9, "H": 11.0, "F": 14.7}}, "ground_state": {"method": "r²SCAN", "program": "our DFT code", "energy_above_hull_meV_per_atom": 6, "magnetic_order": "none"}, "run_times": {"this_property": ["Our DFT code, r²SCAN single point with Bader charges (9 atoms, 300 k-points): 29 s on 4 vCPUs (Intel Xeon)."]}}